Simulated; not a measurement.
{"series": "On surfaces of ZrF₄, a metal atom takes 3 Me₂amd in exchange for the surface's halide", "what_changes": "the face or the site", "about": "These values are gathered from the members' own records, and the series may have further members that aren't given here. A pair of members is compared in the methods that have both. The methods disagree on it if two put it in opposite orders, each by more than any stated margin, and it's otherwise too close to tell if one is within that margin. Signs are counted likewise. A percentage is null where the mean size is within the margin. Agreement between methods doesn't show that they're right.", "quantities": [{"quantity": "the energy to take up the last ligand from its acid, in eV", "methods_and_checks": ["A model of a step in thermal atomic layer etching. Materials and reagents are varied systematically, so this pair needn't be a known or workable etch. Each value is the energy of its equation's right side less the left, so a large positive one is a very unfavourable step. What isn't in square brackets is a gas. Each gas is the one written molecule, though some would condense or form dimers, as those of Al and Ga do strongly. Plane-wave PAW DFT, with no zero-point terms. Learned potentials proposed the structures, r²SCAN+rVV10 converged them, and any other method is a single point on those. RPBE has no dispersion term, so can put a state that dispersion binds, as it does a large adsorbed molecule, far too high. This sort missed our check against the temperatures at which chlorosilanes and TiCl₄ begin to etch fluoride powders, which tests only an order. Over 17 cases, the energy of an atom's whole removal from one flat face in r²SCAN+rVV10 put 28 of 38 like pairs (74%) in the measured order, where the mark was 75% and chance gives 50%. Those cases rest on seven slabs, and no other ligand or sort of surface was tested. With two or more ligands on the atom, one search alone can miss a far lower form. "], "members": [{"member": "β-ZrF₄(-111)", "note": "[Zr with 2 Me₂amd] + H(Me₂amd) → [Zr with 3 Me₂amd] + HF. With 2 Me₂amd, the Zr atom has moved 3.3 Å from its site, and is already partly removed. With 3 Me₂amd, the Zr atom has moved 3.2 Å from its site, and is already partly removed. Me₂amd is N,N'-dimethylacetamidinate.", "r²SCAN+rVV10": 0.35, "HSE06-D3(BJ)": 0.31, "rev-vdW-DF2": 0.37, "ωB97M-V": 0.25}, {"member": "β-ZrF₄(100)", "note": "[Zr with 2 Me₂amd] + H(Me₂amd) → [Zr with 3 Me₂amd] + HF. Me₂amd is N,N'-dimethylacetamidinate. By a learned potential, the surface with 3 Me₂amd on its Zr atom and 3 F fewer is metastable by about 0.3 eV.", "r²SCAN+rVV10": 0.99, "ωB97M-V": 0.88}, {"member": "β-ZrF₄(100) with one added ZrF₄ unit", "note": "[Zr with 2 Me₂amd] + H(Me₂amd) → [Zr with 3 Me₂amd] + HF. It starts from a rebuilt surface, 0.06 eV below the prepared one in r²SCAN+rVV10, in which the Zr atom has 6 F as neighbours. HSE06-D3(BJ), rev-vdW-DF2 and above all RPBE put the prepared surface below the rebuilt one, which shifts their values wherever only one side is rebuilt. With 2 Me₂amd, the Zr atom has moved 2.1 Å from its place in the rebuilt surface, and is already partly removed. With 3 Me₂amd, the Zr atom has moved 2.3 Å from its place in the rebuilt surface, and is already partly removed. Me₂amd is N,N'-dimethylacetamidinate.", "r²SCAN+rVV10": 0.31, "HSE06-D3(BJ)": 0.26, "rev-vdW-DF2": 0.34, "RPBE": 1.22, "ωB97M-V": 0.2}]}, {"quantity": "the energy for the atom to leave with its ligands, in eV", "methods_and_checks": ["A model of a step in thermal atomic layer etching. Materials and reagents are varied systematically, so this pair needn't be a known or workable etch. Each value is the energy of its equation's right side less the left, so a large positive one is a very unfavourable step. What isn't in square brackets is a gas. Each gas is the one written molecule, though some would condense or form dimers, as those of Al and Ga do strongly. Plane-wave PAW DFT, with no zero-point terms. Learned potentials proposed the structures, r²SCAN+rVV10 converged them, and any other method is a single point on those. RPBE has no dispersion term, so can put a state that dispersion binds, as it does a large adsorbed molecule, far too high. This sort missed our check against the temperatures at which chlorosilanes and TiCl₄ begin to etch fluoride powders, which tests only an order. Over 17 cases, the energy of an atom's whole removal from one flat face in r²SCAN+rVV10 put 28 of 38 like pairs (74%) in the measured order, where the mark was 75% and chance gives 50%. Those cases rest on seven slabs, and no other ligand or sort of surface was tested. With two or more ligands on the atom, one search alone can miss a far lower form. "], "members": [{"member": "β-ZrF₄(-111)", "note": "[Zr with 3 Me₂amd] → [vacancy] + ZrF(Me₂amd)₃. With 3 Me₂amd, the Zr atom has moved 3.2 Å from its site, and is already partly removed.", "r²SCAN+rVV10": 3.84, "HSE06-D3(BJ)": 3.42, "rev-vdW-DF2": 3.01, "ωB97M-V": 3.89}, {"member": "β-ZrF₄(100)", "note": "[Zr with 3 Me₂amd] → [vacancy] + ZrF(Me₂amd)₃. By a learned potential, the surface with 3 Me₂amd on its Zr atom and 3 F fewer is metastable by about 0.3 eV.", "r²SCAN+rVV10": 4.09, "HSE06-D3(BJ)": 3.48, "ωB97M-V": 4.15}, {"member": "β-ZrF₄(100) with one added ZrF₄ unit", "note": "[Zr with 3 Me₂amd] → [vacancy] + ZrF(Me₂amd)₃. It starts from a rebuilt surface, 0.06 eV below the prepared one in r²SCAN+rVV10, in which the Zr atom has 6 F as neighbours. HSE06-D3(BJ), rev-vdW-DF2 and above all RPBE put the prepared surface below the rebuilt one, which shifts their values wherever only one side is rebuilt. With 3 Me₂amd, the Zr atom has moved 2.3 Å from its place in the rebuilt surface, and is already partly removed.", "r²SCAN+rVV10": 3.73, "HSE06-D3(BJ)": 3.52, "rev-vdW-DF2": 2.99, "RPBE": 0.14, "ωB97M-V": 3.84}]}, {"quantity": "the energy of the whole removal from this site, in eV", "methods_and_checks": ["A model of a step in thermal atomic layer etching. Materials and reagents are varied systematically, so this pair needn't be a known or workable etch. Each value is the energy of its equation's right side less the left, so a large positive one is a very unfavourable step. What isn't in square brackets is a gas. Each gas is the one written molecule, though some would condense or form dimers, as those of Al and Ga do strongly. Plane-wave PAW DFT, with no zero-point terms. Learned potentials proposed the structures, r²SCAN+rVV10 converged them, and any other method is a single point on those. RPBE has no dispersion term, so can put a state that dispersion binds, as it does a large adsorbed molecule, far too high. This sort missed our check against the temperatures at which chlorosilanes and TiCl₄ begin to etch fluoride powders, which tests only an order. Over 17 cases, the energy of an atom's whole removal from one flat face in r²SCAN+rVV10 put 28 of 38 like pairs (74%) in the measured order, where the mark was 75% and chance gives 50%. Those cases rest on seven slabs, and no other ligand or sort of surface was tested. With two or more ligands on the atom, one search alone can miss a far lower form. "], "members": [{"member": "β-ZrF₄(-111)", "note": "[surface] + 3 H(Me₂amd) → [vacancy] + ZrF(Me₂amd)₃ + 3 HF.", "r²SCAN+rVV10": 4.16, "HSE06-D3(BJ)": 3.72, "rev-vdW-DF2": 3.5, "RPBE": 3.13, "ωB97M-V": 4.04}, {"member": "β-ZrF₄(100)", "note": "[surface] + 3 H(Me₂amd) → [vacancy] + ZrF(Me₂amd)₃ + 3 HF.", "r²SCAN+rVV10": 4.86, "HSE06-D3(BJ)": 4.4, "rev-vdW-DF2": 4.05, "RPBE": 3.26, "ωB97M-V": 4.79}, {"member": "β-ZrF₄(100) with one added ZrF₄ unit", "note": "[surface] + 3 H(Me₂amd) → [vacancy] + ZrF(Me₂amd)₃ + 3 HF. It starts from a rebuilt surface, 0.06 eV below the prepared one in r²SCAN+rVV10, in which the Zr atom has 6 F as neighbours. HSE06-D3(BJ), rev-vdW-DF2 and above all RPBE put the prepared surface below the rebuilt one, which shifts their values wherever only one side is rebuilt.", "r²SCAN+rVV10": 3.51, "HSE06-D3(BJ)": 2.84, "rev-vdW-DF2": 2.69, "ωB97M-V": 3.41}]}]}